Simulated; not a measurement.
{"formula": "HfNb3Co8", "space_group": "R3m", "property": "plasma frequency and Fermi velocity", "method": {"name": "r²SCAN", "program": "The DFT code and BoltzTraP2 26.3.1", "known_error": "In our tests on 28 metals, its plasma frequencies missed the measured ones by 13% in the median and were mostly too high, most of all in the magnets Fe and FeSn, at 1.7 and 2.6 times the measured."}, "notes": ["BoltzTraP2 interpolated the bands from 144 irreducible k-points. The sums over the Fermi surface are at 300 K, without spin–orbit coupling. The plasma frequency is Drude's, unscreened. All electrons are taken to have one mean free path λ, which isn't calculated. Correlations that make electrons heavier are left out.", "These are the figures of the magnetic order that is given, and can change much with that order.", "The remaining notes are on the crystal's structure and ground state.", "r²SCAN puts the magnetic metals Cr, Fe and Co too low in energy beside many of their compounds, so one that has been made can seem unstable, most of all where that element is among its competing phases.", "r²SCAN can give a metal moments that are too large, or that the real one lacks, and can choose the wrong order."], "structure": {"cell": {"a": 4.812, "c": 23.603}, "sites": [["Hf", "3a", 0, 0, 0], ["Nb", "3a", 0, 0, 0.1267], ["Nb", "3a", 0, 0, 0.4977], ["Nb", "3a", 0, 0, 0.6181], ["Co", "3a", 0, 0, 0.3116], ["Co", "3a", 0, 0, 0.8111], ["Co", "9b", 0.167, 0.833, 0.8949], ["Co", "9b", 0.1668, 0.8332, 0.3944]], "relaxed_in": "r²SCAN", "starting_structure": "a calculated one, made by putting other elements into a structure from the Materials Project or the Crystallography Open Database and relaxing it with the learned potential PET-OMat"}, "values": {"plasma_frequency_eV": 2.61, "rms_fermi_velocity_1e5_m_per_s": 2.23, "resistivity_times_mean_free_path_1e-16_ohm_m2": 17.4, "lowest_plasma_frequency_eV": 2.35, "highest_plasma_frequency_eV": 2.72, "resistivity_times_mean_free_path_along_best_axis_1e-16_ohm_m2": 16.1, "resistivity_times_mean_free_path_along_worst_axis_1e-16_ohm_m2": 20.7, "spin_polarisation_of_current_percent": 22}, "ground_state": {"method": "r²SCAN", "program": "dft", "energy_above_hull_meV_per_atom": 42, "magnetic_order": "ferromagnetic"}, "notes_on_the_results": {"notes": ["The plasma frequency is 2.72 eV in the ab plane and 2.35 along c, with a root mean square of 2.61.", "The resistivity times λ is 16.1 × 10⁻¹⁶ Ω m² in the ab plane and 20.7 along c, with a harmonic mean of 17.4.", "The mean plasma frequency is 2.03 eV for the majority spin and 1.63 eV for the minority spin, which add in squares. In these sums the two spins have 0.40 and 0.28 states per eV and atom, with root-mean-square velocities of 2.27 and 2.18 × 10⁵ m/s. With one relaxation time, the current's spin polarisation is 22%, in favour of the majority spin."]}, "run_times": {"this_property": ["r²SCAN single point with band energies, 3 runs (12 atoms, 784 k-points, spin-polarised): from 54 s (bands at 144 k-points) to 2.1 min (bands at 320 k-points) on 16 vCPUs (AMD EPYC), summing to 4.6 min.", "BoltzTraP2, band interpolation and Boltzmann transport, 2 runs (12 atoms, 22 bands): 7 s (58 irreducible k-points) and 7 s (144 irreducible k-points) on 4 vCPUs (AMD EPYC).", "Together these used 74 vCPU-minutes."]}}